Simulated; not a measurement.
{"material": "amorphous Hf₅₉Ti₄₁ oxide", "family": "amorphous high-κ oxides", "design": {"base": "Hf", "second": "Ti", "second_percent": 41, "third": null, "third_percent": 0, "fourth": null, "fourth_percent": 0, "nitrogen": 0}, "nominal_atomic_percent": {"Hf": 19.67, "O": 66.67, "Ti": 13.67}, "method": "One cell of this glass, which learned potentials quenched from the melt and DFT then relaxed. One cell's values scatter about the glass's. Springs kept the hot anions from pairing. So fast a quench leaves more disorder than a real glass has, and the composition may really crystallise or unmix. VASP then calculated the cells in r²SCAN+rVV10 at one k-point, without spin. A cell counts as relaxed if no force is over 0.15 eV/Å. A learned potential proposes how the ions follow a strain or a field, and directions in which it slides are pinned. That can leave one cell's modulus a fifth too high. The moduli are Voigt's averages, an upper bound. Neighbours are counted within 1.32 times the cation's usual distance to its three nearest anions, and their means are over the cations. The mean bond length averages each kind of bond's median. The formation energy is from the elements' crystals and molecules, whose runs had their own cutoff and k-meshes, with no correction. The electrons' responses are plain r²SCAN's. The spectrum is of independent electrons on a finer mesh, with the empty bands raised by HSE06's shift. Tauc's line is fitted where α is 30,000 to 200,000 per cm, and no gap is given where it ends well below the cells' lowest transitions. The index is at 633 nm, from ε∞ in a finite field, with that spectrum's dispersion.", "check_against_measurements": {"summary": "Against measurements on dense films and bulk glasses of oxides and oxynitrides, this method's mean error, and its root-mean-square error in a change, were: density 1% low and 5% (45 cases); Young's modulus 18% low and 21% (29 cases); index 1% high and 3% (34 cases); dielectric constant κ 3% low and 37% (76 cases); Tauc gap 13% low and 23% (31 cases, and 1 with no value). Over amorphous materials of all sorts, they were 1% high and 2% for 50 bond lengths, and 1% high and 13% for 53 coordination numbers. No formation energy or thermal conductivity was compared.", "properties": {"density": {"bar": "met", "least_change_taken_as_resolved": "12%"}, "Young's modulus": {"bar": "missed, with an error in a change of 21% (23% among films), against a bar of 11% and 64% for predicting no change", "least_change_taken_as_resolved": "26%"}, "refractive index": {"bar": "missed, with an error in a change of 4.1% among films, against a bar of 3.5% and 19% for predicting no change", "least_change_taken_as_resolved": "7%"}, "dielectric constant κ": {"bar": "missed, with an error in a change of 37% (45% among films), against a bar of 15% and 90% for predicting no change", "least_change_taken_as_resolved": "57%"}, "Tauc gap": {"bar": "missed, with an error in a change of 23%, against a bar of 9% and 39% for predicting no change", "least_change_taken_as_resolved": "26%"}, "mean bond length": {"bar": "missed, with an error in a change of 2.7% among films, against a bar of 2% and 22% for predicting no change", "least_change_taken_as_resolved": "4%"}, "mean coordination number": {"bar": "missed, with an error in a change of 13% (15% among films), against a bar of 10% and 69% for predicting no change", "least_change_taken_as_resolved": "17%"}}}, "atoms_in_the_cell": {"Hf": 20, "O": 68, "Ti": 14}, "density_g_per_cm3": 7.019, "youngs_modulus_gpa": 104.922, "mean_coordination": 6.0, "mean_bond_length_angstrom": 2.041, "formation_energy_ev_per_atom": -3.535, "static_dielectric_constant": 18.389, "refractive_index": 2.159, "tauc_gap_ev": 4.281, "bulk_modulus_gpa": 113.604, "shear_modulus_gpa": 38.973, "electronic_dielectric_constant": 4.473, "hse06_gap_between_levels_at_gamma_ev": 4.219, "failures": [], "structure_from_the_learned_potential": {"cubic_cell_side_angstrom": 10.817, "positions_angstrom": {"Hf": [[8.769, 9.937, 5.576], [5.094, 5.833, 8.685], [7.251, 0.729, 9.844], [0.585, 6.453, 10.291], [5.769, 0.906, 2.139], [9.812, 4.673, 2.34], [2.251, 0.177, 8.822], [7.593, 6.375, 5.303], [5.129, 8.924, 10.044], [2.448, 3.779, 3.273], [9.434, 3.676, 10.378], [3.209, 3.434, 0.037], [0.522, 7.808, 6.745], [2.566, 1.95, 5.87], [0.766, 1.405, 0.578], [10.166, 1.962, 7.636], [3.687, 7.042, 5.072], [3.824, 6.718, 1.357], [10.614, 4.432, 5.365], [4.921, 4.284, 5.688]], "O": [[4.887, 4.142, 9.897], [7.007, 5.599, 9.82], [9.08, 5.726, 6.664], [1.098, 5.894, 5.998], [1.186, 6.664, 8.367], [2.236, 4.625, 9.491], [6.061, 1.845, 8.594], [6.475, 9.93, 2.764], [7.81, 7.805, 3.933], [3.575, 7.775, 3.196], [5.82, 10.645, 0.262], [6.11, 10.181, 8.479], [6.861, 10.631, 6.175], [8.975, 0.314, 4.006], [2.631, 1.618, 10.181], [3.506, 5.18, 4.398], [2.036, 2.57, 1.656], [1.588, 9.508, 7.432], [0.727, 4.83, 3.384], [8.213, 9.653, 10.272], [10.071, 8.351, 5.181], [5.093, 2.653, 1.117], [9.114, 9.044, 2.109], [5.779, 7.732, 8.38], [10.385, 0.282, 1.756], [0.073, 4.838, 0.604], [10.564, 8.313, 10.645], [6.071, 2.453, 5.975], [0.01, 2.417, 9.729], [3.82, 0.549, 7.089], [4.023, 0.261, 2.76], [3.276, 4.761, 1.617], [2.395, 0.114, 4.885], [8.729, 3.461, 8.422], [1.191, 2.932, 4.836], [6.707, 7.997, 0.641], [4.114, 8.84, 1.057], [3.36, 3.545, 6.942], [7.836, 0.718, 1.237], [6.933, 4.434, 4.666], [4.421, 6.91, 10.259], [4.543, 8.837, 5.977], [5.88, 5.574, 1.407], [3.868, 2.771, 4.461], [2.006, 6.985, 0.709], [2.081, 8.226, 5.421], [9.016, 0.684, 8.862], [0.502, 3.865, 7.295], [0.506, 8.171, 2.78], [8.074, 4.438, 1.115], [9.882, 0.291, 6.549], [7.511, 2.67, 10.489], [9.18, 2.914, 6.024], [3.746, 5.949, 7.106], [9.081, 6.554, 1.765], [7.03, 1.914, 3.343], [9.518, 5.624, 9.514], [7.605, 8.152, 6.445], [1.338, 1.415, 7.431], [5.574, 6.405, 5.251], [9.192, 3.15, 3.599], [3.511, 9.599, 9.283], [9.848, 8.625, 7.947], [6.457, 5.073, 7.31], [1.796, 10.239, 1.394], [9.366, 5.768, 4.17], [10.016, 2.644, 1.352], [0.557, 10.665, 9.882]], "Ti": [[5.69, 1.016, 7.133], [7.431, 6.314, 0.752], [2.866, 9.77, 6.106], [3.181, 9.581, 2.384], [8.992, 1.412, 2.589], [7.511, 9.539, 1.4], [1.961, 4.94, 7.643], [6.263, 3.851, 0.367], [8.236, 5.155, 8.188], [0.147, 9.249, 1.453], [9.533, 7.624, 3.376], [9.787, 9.693, 9.35], [7.673, 2.819, 4.857], [6.122, 8.944, 7.018]]}}, "structure_relaxed_by_dft": {"cubic_cell_side_angstrom": 10.802, "positions_angstrom": {"Hf": [[8.746, 9.909, 5.578], [5.077, 5.83, 8.67], [7.244, 0.724, 9.846], [0.611, 6.438, 10.281], [5.739, 0.906, 2.14], [9.805, 4.645, 2.33], [2.255, 0.18, 8.808], [7.578, 6.351, 5.291], [5.127, 8.904, 10.031], [2.452, 3.762, 3.265], [9.417, 3.672, 10.353], [3.203, 3.435, 0.034], [0.52, 7.816, 6.73], [2.573, 1.966, 5.878], [0.761, 1.403, 0.571], [10.161, 1.97, 7.629], [3.651, 7.007, 5.092], [3.843, 6.702, 1.374], [10.611, 4.435, 5.346], [4.937, 4.27, 5.641]], "O": [[4.87, 4.137, 9.873], [6.988, 5.571, 9.81], [9.088, 5.728, 6.647], [1.131, 5.897, 5.971], [1.162, 6.668, 8.343], [2.229, 4.665, 9.487], [6.031, 1.844, 8.614], [6.463, 9.916, 2.779], [7.801, 7.797, 3.919], [3.571, 7.741, 3.196], [5.807, 10.622, 0.279], [6.115, 10.171, 8.482], [6.856, 10.613, 6.181], [8.95, 0.297, 4.007], [2.624, 1.622, 10.164], [3.494, 5.156, 4.385], [2.024, 2.567, 1.646], [1.579, 9.504, 7.416], [0.726, 4.815, 3.372], [8.197, 9.633, 10.27], [10.047, 8.329, 5.174], [5.079, 2.636, 1.096], [9.11, 9.02, 2.098], [5.798, 7.716, 8.379], [10.364, 0.281, 1.755], [0.073, 4.827, 0.595], [10.564, 8.297, 10.626], [6.075, 2.444, 5.987], [0.011, 2.423, 9.703], [3.81, 0.56, 7.102], [4.009, 0.223, 2.777], [3.275, 4.749, 1.614], [2.376, 0.153, 4.903], [8.713, 3.472, 8.396], [1.205, 2.943, 4.832], [6.696, 7.971, 0.652], [4.114, 8.823, 1.057], [3.389, 3.571, 6.93], [7.805, 0.717, 1.241], [6.938, 4.407, 4.658], [4.416, 6.9, 10.245], [4.526, 8.809, 5.987], [5.868, 5.556, 1.405], [3.884, 2.745, 4.446], [2.017, 6.981, 0.724], [2.06, 8.238, 5.39], [9.003, 0.694, 8.871], [0.512, 3.869, 7.281], [0.517, 8.163, 2.785], [8.051, 4.43, 1.128], [9.845, 0.303, 6.547], [7.506, 2.678, 10.465], [9.187, 2.922, 6.009], [3.725, 5.996, 7.105], [9.081, 6.535, 1.753], [7.011, 1.908, 3.342], [9.5, 5.64, 9.505], [7.582, 8.132, 6.416], [1.336, 1.424, 7.427], [5.554, 6.375, 5.202], [9.189, 3.121, 3.594], [3.507, 9.57, 9.266], [9.824, 8.633, 7.918], [6.459, 5.116, 7.275], [1.789, 10.236, 1.38], [9.344, 5.748, 4.156], [9.986, 2.637, 1.331], [0.552, 10.655, 9.861]], "Ti": [[5.678, 1.012, 7.15], [7.435, 6.296, 0.745], [2.852, 9.758, 6.086], [3.163, 9.538, 2.376], [8.985, 1.4, 2.587], [7.488, 9.514, 1.42], [1.958, 4.963, 7.625], [6.257, 3.847, 0.358], [8.238, 5.172, 8.173], [0.154, 9.233, 1.447], [9.52, 7.609, 3.364], [9.766, 9.686, 9.341], [7.67, 2.786, 4.859], [6.109, 8.928, 7.014]]}}, "run_times": ["melt and quench on the learned potential PET-MAD-S 1.6 (with VASP's single points, to correct its pressure), 3 runs (102 atoms): 5,395 to 6,738 s each on 4 vCPUs (AMD EPYC).", "r²SCAN+rVV10 relaxation in VASP, 6 runs (99 to 102 atoms): 433 to 1,187 s each on 16 vCPUs (AMD EPYC, Intel Xeon).", "r²SCAN response to a field in VASP, 4 runs (102 atoms): 888 to 1,934 s each on 16 vCPUs (AMD EPYC, Intel Xeon).", "r²SCAN+rVV10 force constants in VASP, 4 runs (102 atoms): 697 to 2,130 s each on 16 vCPUs (AMD EPYC, Intel Xeon).", "r²SCAN+rVV10 elastic constants in VASP, 6 runs (99 to 102 atoms): 1,168 to 3,913 s each on 16 vCPUs (AMD EPYC, Intel Xeon).", "HSE06 levels in VASP, 4 runs (102 atoms): 179 to 369 s each on 16 vCPUs (AMD EPYC, Intel Xeon).", "r²SCAN optical spectrum in VASP, 4 runs (102 atoms): 530 to 974 s each on 16 vCPUs (AMD EPYC, Intel Xeon).", "melt and quench on the learned potential PET-MAD-S 1.6, 3 runs (99 to 102 atoms): 3,831 to 4,366 s each on 4 vCPUs (Intel Xeon)."]}